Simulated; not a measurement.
{"formula": "Ba2Ca4Rh", "space_group": "I4/mmm", "property": "Bader charges", "method": {"name": "r²SCAN, with Bader's analysis of the density", "program": "our DFT code", "known_error": "In our tests on over 100 crystals, our DFT code's and VASP's mean charges of an element differed by 0.01 e in the median, and by about 0.3 e at most, in perchlorates, where our DFT code's match a calculation with all the electrons."}, "notes": ["Sites are numbered by element in the order of the structure's list, and are given only where an element's atoms differ by 0.05 e or more.", "A Bader charge is not an oxidation state: in a salt it's usually smaller, and in an alloy it also counts how the atoms share the space.", "Our own script averages the atoms' charges, and gives any maximum of the density on a bond between two like atoms of a non-metal or metalloid to those atoms.", "The remaining notes are on the crystal's structure and ground state.", "r²SCAN can give a metal moments that are too large, or that the real one lacks, and can choose the wrong order."], "caution": "Some of these results are doubtful; see the notes after them.", "structure": {"cell": {"a": 5.63, "c": 20.886}, "sites": [["Ba", "4e", 0, 0, 0.3301], ["Ca", "4c", 0, 0.5, 0], ["Ca", "4e", 0, 0, 0.1279], ["Rh", "2a", 0, 0, 0]], "relaxed_in": "r²SCAN", "starting_structure": "a calculated one from the Alexandria database"}, "values": {"mean_charges_e": null}, "ground_state": {"method": "r²SCAN", "program": "our DFT code", "energy_above_hull_meV_per_atom": 82, "magnetic_order": "ferromagnetic"}, "notes_on_the_results": {"notes": ["A run for this analysis departs from the ground state's: a moment differs by 0.62 μB. So one of the two isn't converged, or they are in different states. For that reason its figures, which follow, don't count as the crystal's values.", "Bader charges, in e, as each element's mean: Ba +0.70, Ca +0.60 and Rh −3.82.", "Where an element's atoms differ, their charges by site are: Ca1 +1.10 and Ca2 +0.11.", "The atoms' regions have mean volumes, in Å³, of: Ba 51.9, Ca 37.0 and Rh 79.1."]}, "run_times": {"this_property": ["Our DFT code, r²SCAN single point with Bader charges, 2 runs (7 atoms, 392 k-points, spin-polarised): 36 to 38 s each on 16 vCPUs (AMD EPYC)."]}}